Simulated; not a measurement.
{"formula": "Th4P3N2", "space_group": "C2/m", "property": "electric field gradients and quadrupole couplings", "method": {"name": "r²SCAN", "program": "dft", "known_error": "In our tests on 74 crystals, 83 quadrupole couplings of various elements lay typically 10% from the measured ones, and within 25% four times in five, though small ones can be far off."}, "notes": ["The gradients are for atoms at rest. Vzz is the tensor's principal value of largest size. A coupling is the size of eQVzz/h, for the isotope's tabulated quadrupole moment Q (Stone, IAEA, INDC(NDS)-0833, 2021). A site's number counts its element's sites in the structure's order.", "Spin–orbit coupling is left out, which can move the gradients at and beside Th. In our tests it moved some heavy elements' by next to nothing, and Bi's in Bi₂Se₃ by over half.", "We haven't compared a gradient at Th1 and Th2 with measurement, so the known error doesn't cover it."], "structure": {"cell": {"a": 13.144, "b": 4.027, "c": 9.195, "beta": 124.43}, "sites": [["Th", "4i", 0.1021, 0, 0.3928], ["Th", "4i", 0.3146, 0, 0.8856], ["P", "2a", 0, 0, 0], ["P", "4i", 0.3825, 0, 0.2744], ["N", "4i", 0.3124, 0, 0.6368]], "relaxed_in": "r²SCAN", "starting_structure": "a calculated one from the Alexandria database"}, "values": {"sites": {"Th1": {"Vzz_1e21_V_per_m2": 40.6, "asymmetry": 0.15, "isotope": "229Th", "quadrupole_coupling_size_MHz": 3050, "highest_NQR_line_MHz": 910}, "Th2": {"Vzz_1e21_V_per_m2": -6.41, "asymmetry": 0.39, "isotope": "229Th", "quadrupole_coupling_size_MHz": 482, "highest_NQR_line_MHz": 141}, "P1": {"Vzz_1e21_V_per_m2": 2.47, "asymmetry": 0.57}, "P2": {"Vzz_1e21_V_per_m2": 2.31, "asymmetry": 0.52}, "N": {"Vzz_1e21_V_per_m2": -0.8, "asymmetry": 0.43, "Vzz_axis": "towards a neighbouring Th", "isotope": "14N", "quadrupole_coupling_size_MHz": 0.396, "highest_NQR_line_MHz": 0.339}}}, "ground_state": {"method": "r²SCAN", "program": "dft", "energy_above_hull_meV_per_atom": 56, "magnetic_order": "none"}, "notes_on_the_results": {"notes": ["By Löwdin's projections, N's p orbital along the axis of Vzz holds 1.36 electrons, and the two across it 1.35 each on average. These counts move charge from anions to cations, so they compare only between sites with like neighbours, and to about 0.03 electron. In our tests an imbalance of under 0.2 electron followed the gradient poorly.", "At Th1, Th2, P1 and P2, a coarser mesh of k-points may change the gradient by up to a quarter, or by 0.04 × 10²¹ V/m² where it is small."]}, "run_times": {"this_property": ["r²SCAN single point with electric field gradients, 2 runs (9 atoms): 21 s (882 k-points) and 27 s (1,944 k-points) on 16 vCPUs (Intel Xeon).", "r²SCAN single point (9 atoms, 450 k-points): 13 s on 16 vCPUs (Intel Xeon).", "Together these used 16 vCPU-minutes."]}}